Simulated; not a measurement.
{"material": "amorphous Sb₃₆Te₃₈Se₂₆", "nominal_atomic_percent": {"Sb": 36.0, "Se": 26.0, "Te": 38.0}, "how_its_cells_were_made": "A learned potential (a NEP) cooled 6 melts of about 100 atoms (starting temperature 1200 K) at 0.7 to 2.1 K/ps, under 0.3 GPa, and another, PET-MAD, annealed them. VASP, in r²SCAN+rVV10 without spin, then relaxed each glass's atoms and volume at 0 K. The melts were cooled under a load, which was chosen to bring six trial glasses near their measured densities. So fast a quench leaves more disorder than a real glass has, and the composition may really crystallise or unmix.", "cell": "Number 5 of 6. One cell's values scatter about the glass's.", "atoms_in_the_cell": {"Sb": 36, "Se": 26, "Te": 38}, "structure": {"method": "A learned potential's quench, last relaxed in r²SCAN+rVV10 by our DFT code.", "cubic_cell_side_angstrom": 14.872, "positions_angstrom": {"Sb": [[14.17, 1.74, 6.2], [8.08, 9.51, 13.33], [5.89, 14.08, 1.85], [9.97, 2.41, 14.19], [0.47, 14.19, 9.34], [6.09, 4.47, 7.11], [3.35, 1.89, 8.27], [13.02, 9.96, 3.84], [12.17, 10.64, 10.39], [13.5, 1.69, 1.83], [14.53, 7.03, 9.77], [6.82, 4.82, 14.64], [7.73, 6.97, 10.45], [2.55, 9.05, 5.09], [4.1, 14.08, 11.28], [0.63, 8.25, 1.74], [10.35, 2.49, 4.48], [5.63, 11.04, 4.31], [13.03, 5.59, 4.07], [1.99, 12.01, 2.42], [2.18, 0.99, 3.48], [9.46, 10.54, 4.83], [6.88, 7.96, 2.22], [11.93, 9.33, 14.65], [8.04, 12.67, 9.97], [2.62, 4.05, 0.85], [14.34, 5.49, 13.49], [9.66, 12.36, 0.94], [2.4, 4.75, 5.41], [1.42, 10.63, 10.56], [6.44, 3.39, 3.33], [4.07, 7.38, 11.23], [12.18, 3.58, 10.03], [7.26, 2.01, 10.87], [9.33, 10.09, 7.73], [11.12, 6.59, 8.14]], "Se": [[12.02, 3.98, 5.91], [2.94, 12.47, 9.38], [13.11, 7.36, 1.24], [5.72, 8.23, 9.43], [6.34, 7.22, 12.89], [9.13, 9.16, 10.95], [4.73, 2.66, 5.86], [11.24, 6.02, 10.69], [3.57, 12.42, 0.22], [6.94, 11.13, 8.05], [12.15, 9.03, 8.27], [8.64, 7.29, 7.76], [4.35, 13.6, 3.86], [10.08, 11.45, 13.39], [7.52, 2.54, 1.05], [11.78, 11.77, 5.16], [10.56, 10.05, 1.91], [4.1, 10.64, 6.41], [0.51, 3.09, 3.47], [0.23, 10.65, 0.87], [0.66, 5.07, 11.19], [3.74, 1.71, 1.53], [6.97, 8.66, 4.7], [0.56, 14.34, 2.09], [8.6, 4.18, 12.76], [12.18, 2.92, 12.53]], "Te": [[1.51, 14.65, 6.73], [6.28, 14.79, 9.02], [1.8, 6.94, 14.36], [14.0, 8.75, 11.95], [11.51, 3.82, 1.42], [0.17, 6.63, 5.75], [5.65, 1.18, 13.25], [5.78, 11.45, 12.22], [7.83, 12.88, 5.61], [0.5, 11.0, 5.21], [11.41, 7.8, 5.01], [12.04, 14.47, 0.2], [9.17, 1.44, 6.94], [10.52, 12.69, 8.54], [5.05, 3.93, 9.76], [3.81, 9.5, 2.48], [2.15, 1.41, 10.92], [8.45, 5.01, 4.55], [8.28, 14.65, 3.43], [14.2, 11.5, 8.61], [4.26, 4.03, 13.39], [12.81, 0.67, 8.51], [4.22, 6.55, 6.66], [2.31, 14.15, 13.76], [3.58, 9.77, 12.71], [10.06, 7.31, 14.06], [0.46, 2.92, 14.23], [12.42, 0.34, 4.24], [1.32, 3.83, 7.85], [13.31, 14.85, 12.63], [9.49, 0.1, 11.71], [9.5, 3.37, 8.87], [7.6, 13.91, 13.44], [6.94, 11.39, 1.36], [0.13, 12.65, 12.71], [2.1, 8.36, 8.91], [5.03, 5.73, 2.5], [9.22, 6.27, 1.94]]}}, "density": {"method": "The volume that VASP's r²SCAN+rVV10 gave after the learned potential's quench.", "known_error": "It was about 4% under the measured density in 32 chalcogenide glasses and films.", "g_per_cm3": 5.7}, "thermal_conductivity": {"method": "Calculated by the harmonic theory of Allen and Feldman, in r²SCAN+rVV10 without spin, by our plane-wave PAW DFT code. That relaxed the cell's atoms again at its volume, to 0.003 eV/Å, and found its force constants by perturbation theory, at 300 eV and Γ. They were interpolated to 4×4×4 wavevectors. The long-ranged forces of the Born charges are left out in this cell, where the filled and empty levels at that k-point, which may be a defect's, lie within 0.5 eV, and the levels there are smeared by 0.05 eV. A mode's diffusivity sums its couplings to the others by the heat flux, and we gave that sum's delta function a Gaussian's standard deviation of 0.29 meV, which is four spacings of the lower half of the modes. The modes have Bose–Einstein statistics, and the structure is frozen at every temperature. Anharmonicity, the long free paths of sound waves, any electrons' heat and a film's interfaces are left out.", "known_error": "It usually reads low, and it failed its check on changes. For about 35 chalcogenide glasses and films at room temperature, it gave a median of about 0.75 of the measured value, and 0.6 to 1.15 for eight in ten. Most bulk selenides read about 0.7, as did Ge₂Sb₂Te₅, the best-measured film, while one laboratory's films and two Te-rich glasses mostly read high. It followed the changes among bulk Ge–Ga–Se glasses, but among like tellurides it did worse than assuming none. Other temperatures are unchecked, and many such glasses soften or crystallise below 600 K.", "at_300_k_w_per_m_k": 0.176, "along_x_y_and_z_at_300_k_w_per_m_k": [0.186, 0.184, 0.158], "by_temperature_w_per_m_k": {"100 K": 0.163, "150 K": 0.171, "200 K": 0.174, "250 K": 0.175, "300 K": 0.176, "400 K": 0.177, "500 K": 0.177, "600 K": 0.178}}, "notes_on_the_results": {"remarks": ["1 of the 6 melts showed Bragg peaks at first, and ended amorphous only when cooled again, faster."]}, "run_times": ["r²SCAN+rVV10 relaxation, perturbation theory and Allen–Feldman sums in our DFT code (100 atoms): 3,094 s on 16 vCPUs (AMD EPYC)."]}